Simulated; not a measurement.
{"formula": "MgIn2O4", "space_group": "Fd-3m", "property": "large polarons", "method": {"name": "r²SCAN, by Fröhlich's model and Feynman's solution of it, from the band masses, the Born charges and the vibrations at Γ", "program": "dft", "known_error": "In our tests on six simple semiconductors and halides, the electrons' coupling lay within 20% of the value that follows from measurements in five (listed by Devreese, arXiv:cond-mat/0004497) and was half of it in CuCl (whose measured phonon we took from memory), and holes, edges of d or f bands and compounds of Pb, Bi or Po weren't tested."}, "notes": ["Spin–orbit coupling is left out. Where an edge is made of the levels of In, other than s levels, it can change that carrier's mass severalfold, and the other values change with the mass.", "Masses are in electron masses, at the polar phonons' energy from each band edge, and α is the Fröhlich coupling. The model leaves out short-range forces, which can trap a carrier whatever its α.", "The remaining notes are on the crystal's structure and ground state.", "The gap in r²SCAN is typically 20 to 30% too narrow, by our tests."], "caution": "The crystal's structure or ground state is in some doubt; see the notes after the results.", "structure": {"origin_choice": 2, "cell": {"a": 8.944}, "sites": [["Mg", "8a", 0.125, 0.125, 0.125], ["In", "16d", 0.5, 0.5, 0.5], ["O", "32e", 0.2561, 0.2561, 0.2561]], "relaxed_in": "r²SCAN", "starting_structure": "a calculated one from the Alexandria database"}, "values": {"electron_frohlich_coupling": 1.16, "electron_polaron_binding_meV": 86, "electron_polaron_mass_m_e": 0.35, "hole_frohlich_coupling": 4.03, "hole_polaron_binding_meV": 314, "hole_polaron_mass_m_e": null, "mean_longitudinal_polar_phonon_meV": 74}, "ground_state": {"method": "r²SCAN", "program": "dft", "energy_above_hull_meV_per_atom": 39, "magnetic_order": "none"}, "notes_on_the_results": {"notes": ["ε∞ is 3.67 and ε₀ is 8.91, and 1/ε∞ − 1/ε₀, as a mean over directions, is 0.160. The longitudinal polar modes that screen most lie between 56 and 76 meV.", "Electrons, at Γ: the conductivity mass is 0.29, and α uses ⟨√m⟩² = 0.28. Summed over the polar modes, α is 1.16, and with a mean phonon of 74 meV the length √(ħ/2mω) is 13.6 Å. The polaron is bound by 86.4 meV, and its mass is 0.35.", "Holes, at Γ: the conductivity mass is 3.4, and α uses ⟨√m⟩² = 3.4, over 3 bands. Summed over the polar modes, α is 4.03, and with a mean phonon of 74 meV the length √(ħ/2mω) is 3.9 Å. The polaron is bound by 314 meV, and its mass is 8.8. The bands' mixing, which is left out, would make the polaron heavier. By direction and band, the masses run from about 1.0 to 13 or more, so one mass stands for them only roughly. So heavy a carrier, with so short a length, may really be a small polaron, which this model doesn't describe. The conductivity mass and the polaron's mass are unsure, since they depend on how the band is interpolated and averaged between the calculated directions. The band is no ellipsoid, and by a rough estimate its warping could change the polaron's mass by over a fifth. So the polaron's mass counts as no value.", "Each band within 0.12 eV of an edge is calculated out to 0.4 Å⁻¹ from it, and interpolated smoothly between the calculated directions. The conductivity mass is from the carriers' mean squared speed in those bands, by Boltzmann's weights. Their kT is set to two fifths of the phonons' energy, so that a parabolic band's current would be carried at that energy.", "For the coupling and the range of masses, a band is taken as a parabola in each direction, which understates α and the polaron's mass where it flattens further out. Where it doesn't reach the phonons' energy, the parabola is fitted where it comes nearest to that, and is rough. In the coupling, a split-off band counts by its Boltzmann factor at 300 K, or is left out if it's over 0.04 eV away and flat in some direction. A polaron's mass is the conductivity mass times the factor that Feynman's whole solution gives for the ellipsoid that best fits its band.", "The remaining notes are on the crystal's structure and ground state.", "Another structure of this formula, one from the Materials Project in space group Imma, lies 6 meV per atom below the crystal."]}, "run_times": {"this_property": ["r²SCAN DFPT Γ-point phonons, permittivity and Born charges with their ground state (14 atoms, 5×5×5 k-mesh, further k-points of its own for the field's response): 24 s on 16 vCPUs (AMD EPYC).", "r²SCAN single point with band energies (14 atoms, 4×4×4 k-mesh, bands at 49 k-points): 15 s on 4 vCPUs (Intel Xeon).", "Together these used 7.4 vCPU-minutes."]}}